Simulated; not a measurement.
{"formula": "CsErZnSe3", "space_group": "Cmcm", "property": "the gap and the moments in a hybrid functional", "method": {"name": "a hybrid functional, starting from the crystal as relaxed in r²SCAN+rVV10", "program": "dft", "settings": {"hybrid": "r2SCAN0"}, "run_in": "r²SCAN0", "as_run": ["The DFT code calculated the crystal as relaxed in r²SCAN+rVV10, with no atom moved, in r²SCAN0, which has 25% exact exchange at every range, with the rest of exchange and correlation from r²SCAN."], "in_general": "Bands and any moments are made self-consistent in the hybrid from the ground state's magnetic order, with atoms held and without spin–orbit coupling. The less a crystal screens, the more exact exchange it needs. In our tests against 125 nonmagnetic solids' measured gaps, HSE06 was mostly nearer where PBE0 gave under 5 eV, which averaged 0.5 too wide. PBE0 was nearer above. Beyond 6.5 eV both fell short. The DFT code gives the levels and the moments, and our own scripts find the band edges among them.", "caveats": ["The 4f electrons of Er are held in the core, so these bands lack their levels, some of which may really lie inside a gap.", "Our PAW files hold the 4f electrons of Er in the core, as those of a trivalent ion, so its 4f moments and levels are left out unless a method treats that shell by name."]}, "notes": ["The DFT code calculated the crystal as relaxed in r²SCAN+rVV10, with no atom moved, in r²SCAN0, which has 25% exact exchange at every range, with the rest of exchange and correlation from r²SCAN.", "The 4f electrons of Er are held in the core, so these bands lack their levels, some of which may really lie inside a gap."], "structure": {"cell": {"a": 4.092, "b": 15.799, "c": 10.8}, "sites": [["Cs", "4c", 0, 0.2587, 0.25], ["Er", "4a", 0, 0, 0], ["Zn", "4c", 0, 0.5407, 0.25], ["Se", "4c", 0, 0.946, 0.25], ["Se", "8f", 0, 0.3817, 0.5564]], "relaxed_in": "r²SCAN+rVV10", "starting_structure": "a measured one from the Crystallography Open Database"}, "values": {"band_gap_by_r²SCAN0_in_eV": 3.99}, "notes_on_the_results": {"notes": ["Band gap (r²SCAN0): 3.99 eV, indirect, from Γ to the zone-boundary point k = (0, 1, 0). The least direct gap is 4.09 eV, at the zone-boundary point k = (0, 1, 0). r²SCAN+rVV10's own gap is 2.57 eV, and its least direct gap is 2.63 eV. Here k is in the reciprocal axes of the conventional cell."]}, "run_times": {"this_calculation": ["r²SCAN0 single point with band energies (12 atoms, 48 k-points, bands at 1 k-point): 2.6 min on 16 vCPUs (Intel Xeon)."]}}